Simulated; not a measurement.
{"formula": "Rb4Ce3ScSe8", "space_group": "R-3m", "property": "relaxed structure and formation energy", "method": {"name": "r²SCAN+rVV10", "program": "dft"}, "notes": ["A learned potential took the relaxation's first steps, and DFT finished it. No distortion of lower symmetry was looked for, except any that an order of spins or orbitals brings, so the crystal may be unstable against one.", "The hull is built from a list of measured and predicted phases of these elements, in the same method. Most of those were relaxed by a learned potential and then loosely by DFT, which in a few left the potential's cell as it was.", "In our tests the cohesive energies of 22 transition metals missed by 0.4 eV per atom on average, and a compound carries its elements' errors in proportion.", "A label such as Rb1 counts that element's sites, in the structure's order.", "The formation energy is relative to bcc Rb, fcc Ce, hcp Sc (ferromagnetic in r²SCAN+rVV10, unlike the real metal; the moments lower that metal by about 40 meV per Sc atom) and trigonal Se.", "Our list of phases has no other structure of this formula, so none was compared.", "r²SCAN leaves the 4f electron of trivalent Ce at the Fermi level, which can make an insulator a metal. A partly filled 4f shell has several states in r²SCAN, and a calculation can end in one that is up to 0.1 eV per atom above the lowest.", "Beside the open 4f shell of trivalent Ce, Eu or Yb, the gap in r²SCAN+rVV10 usually opens at the 4f levels, and was 4 to 8 times too narrow in our tests on five oxides.", "r²SCAN+rVV10 can choose the wrong magnetic order, or give one to a crystal that really has none.", "The moment on Ce is the spin alone, without the orbital moment, which opposes the spin and is usually larger."], "caution": "Some of these results are doubtful; see the notes after them.", "values": {"formation_energy_eV_per_atom": -1.959, "energy_above_hull_meV_per_atom": 21, "cohesive_energy_eV_per_atom": 4.6, "band_gap_eV": 0.7, "density_g_per_cm3": 4.74, "volume_Å3_per_atom": 31.51, "magnetic_order": "ferromagnetic", "kind_of_order_is_decided_in_this_method": false, "net_moment_μB_per_formula_unit": 3.0, "dimensions_of_bonding": 3, "is_polar": false, "nearest_neighbours_Å": {"Sc–Se": 2.8, "Ce–Se": 2.97, "Rb–Se": 3.39}, "neighbours": {"Rb1": "6 Se at 3.55 Å [RbSe₆ octahedron, angles 80 to 100°]", "Rb2": "6 Se (2 at 3.39 and 4 at 3.40 Å) [RbSe₆ octahedron, angles 73 to 107°]", "Ce": "6 Se (2 at 2.97 and 4 at 2.99 Å) [CeSe₆ octahedron, angles 81 to 99°]", "Sc": "6 Se at 2.80 Å [ScSe₆ octahedron]", "Se1": "3 Ce at 2.97 Å and 3 Rb at 3.39 Å", "Se2": "1 Sc at 2.80 Å, 2 Ce at 2.99 Å and 3 Rb (2 at 3.40 and 1 at 3.55 Å)"}, "lowest_mixture_of_other_formulas": [{"formula": "RbCeSe2", "space_group": "R-3m", "share_of_atoms": 0.75, "formation_energy_eV_per_atom": -2.017, "structure_is_from": "the Materials Project"}, {"formula": "RbScSe2", "space_group": "R-3m", "share_of_atoms": 0.25, "formation_energy_eV_per_atom": -1.867, "structure_is_by_analogy": true}], "energy_above_that_mixture_meV_per_atom": 21}, "structure": {"cell": {"a": 8.594, "c": 23.644}, "sites": [["Rb", "3a", 0, 0, 0], ["Rb", "9e", 0.5, 0, 0], ["Ce", "9d", 0.5, 0, 0.5], ["Sc", "3b", 0, 0, 0.5], ["Se", "6c", 0, 0, 0.2354], ["Se", "18h", 0.1571, 0.8429, 0.5654]], "relaxed_in": "r²SCAN+rVV10", "before_relaxation": {"source": "a calculated one from the Alexandria database", "space_group": "R-3m", "cell": {"a": 8.641, "c": 23.947}, "sites": [["Rb", "3a", 0, 0, 0], ["Rb", "9e", 0.5, 0, 0], ["Ce", "9d", 0.5, 0, 0.5], ["Sc", "3b", 0, 0, 0.5], ["Se", "6c", 0, 0, 0.2342], ["Se", "18h", 0.158, 0.842, 0.5645]]}}, "notes_on_the_results": {"notes": ["Another state ties with parallel spins, which are shown by convention.", "The lowest orders that were compared lie within 1 meV per magnetic atom of each other, so in this method the crystal would order only below about 10 K, if at all, unless other pairs of spins couple more strongly.", "Through its 6 Se, Ce shares edges with 4 Ce and 2 Sc. Through its 6 Se, Sc shares edges with 6 Ce. That count leaves out Rb.", "The magnetic order is undecided, since the lowest states are too close to rank with confidence.", "The gap depends on the order: in r²SCAN+rVV10 and on the same k-points, another state, with opposed spins and no net moment, has a gap that is 0.05 eV wider.", "Whether the band gap is direct is left open, since the calculated cell is nearly 4 copies of a smaller one, whose bands it folds together."], "on_the_method": {"known_error": "On compounds with a large volume per atom in our tests, it missed measured formation enthalpies by 0.06 eV per atom and volumes by 1.7% on average. Its competing phases and elements may have used any of our builds. Put on one zero, their energies agreed within 0.13 meV per atom in nine of ten, but about one magnetic run in fifty ended in another state."}}, "run_times": {"relaxation_and_ground_state": ["The learned potential PET-MAD, first guess at the structure, which DFT may not use (16 atoms): 11 s on 4 vCPUs (AMD EPYC).", "r²SCAN+rVV10 single point (16 atoms, 25 k-points, spin-polarised): 2.5 min on 4 vCPUs (Intel Xeon).", "r²SCAN+rVV10 single point, 10 runs (spin-polarised): from 31 s (16 atoms, 50 k-points, light settings) to 34 min (16 atoms, 108 k-points) on 16 vCPUs (Intel Xeon), summing to 67 min.", "r²SCAN+rVV10 relaxation (16 atoms, 50 k-points, spin-polarised, 6 steps): 3.2 min on 16 vCPUs (Intel Xeon).", "r²SCAN+rVV10 single point (16 atoms, 50 k-points, light settings): 32 s on 4 vCPUs (Intel Xeon).", "r²SCAN+rVV10 single point with band energies, 2 runs (16 atoms, 108 k-points, spin-polarised): 56 s (bands at 19 k-points) and 1.8 min (bands at 48 k-points) on 16 vCPUs (Intel Xeon).", "Together these used 20 vCPU-hours."]}}